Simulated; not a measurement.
{"material": "amorphous Sn₄₄In₃₉Ga₁₇ oxide", "nominal_atomic_percent": {"Ga": 6.25, "In": 14.34, "O": 63.24, "Sn": 16.18}, "how_its_cells_were_made": "The learned potential PET-MAD-S 1.6 cooled 6 melts of about 99 atoms (starting temperature 3200 to 4000 K) at 71 to 89 K/ps, with its pressure corrected to DFT's, to 45% of their starting temperature, and then to 300 K in a few ps. VASP, in r²SCAN+rVV10 without spin, then relaxed each glass's atoms and volume at 0 K. Springs kept the hot anions from pairing. So fast a quench leaves more disorder than a real glass has, and the composition may really crystallise or unmix.", "cell": "Number 1 of 6. One cell's values scatter about the glass's.", "atoms_in_the_cell": {"Ga": 6, "In": 14, "O": 62, "Sn": 16}, "structure": {"method": "A learned potential's quench, last relaxed in r²SCAN+rVV10 by our DFT code.", "cubic_cell_side_angstrom": 10.871, "positions_angstrom": {"Ga": [[6.85, 4.14, 4.49], [5.42, 10.41, 7.96], [6.22, 2.56, 1.62], [9.85, 0.08, 5.21], [5.86, 10.36, 2.15], [3.78, 10.58, 4.26]], "In": [[10.83, 7.55, 0.71], [8.83, 4.31, 1.21], [7.62, 8.57, 6.4], [8.76, 0.34, 2.18], [1.48, 4.14, 0.94], [0.09, 1.0, 10.12], [3.66, 8.11, 1.44], [3.1, 8.18, 6.59], [5.35, 5.67, 0.27], [1.49, 3.88, 6.2], [0.87, 10.05, 2.6], [5.32, 7.24, 4.17], [10.11, 2.8, 3.95], [1.68, 0.66, 6.63]], "O": [[4.75, 9.27, 3.19], [5.67, 3.62, 3.11], [1.69, 8.08, 2.04], [8.92, 4.7, 10.0], [10.26, 6.6, 2.58], [7.22, 9.87, 1.0], [1.37, 0.05, 8.69], [0.75, 2.15, 5.24], [0.42, 9.09, 10.22], [6.44, 2.84, 5.77], [1.63, 4.77, 8.12], [7.02, 0.3, 3.33], [10.23, 3.72, 7.11], [3.85, 9.52, 8.13], [1.14, 0.59, 0.96], [2.69, 2.34, 7.14], [7.32, 5.73, 1.29], [6.68, 1.55, 10.18], [3.39, 5.0, 10.63], [5.52, 7.77, 0.61], [5.74, 5.41, 5.21], [3.4, 3.9, 5.1], [5.09, 1.08, 1.69], [4.54, 6.16, 2.48], [0.47, 5.52, 5.23], [3.47, 10.04, 0.42], [7.29, 7.88, 3.19], [7.98, 2.58, 2.12], [10.57, 3.64, 2.09], [2.95, 7.68, 10.34], [5.15, 1.36, 7.84], [9.17, 0.83, 0.28], [6.52, 10.35, 6.44], [0.73, 5.79, 10.53], [8.68, 4.34, 4.53], [9.48, 0.03, 8.76], [2.79, 10.04, 5.66], [6.28, 6.31, 9.24], [9.72, 9.21, 2.03], [0.37, 8.55, 4.29], [2.97, 3.0, 1.94], [4.79, 1.09, 4.94], [0.47, 3.03, 10.21], [1.99, 5.25, 2.76], [2.64, 0.23, 2.99], [10.38, 0.6, 3.47], [3.4, 1.8, 10.18], [5.68, 7.75, 6.27], [6.59, 9.63, 9.09], [10.1, 6.19, 8.07], [3.1, 7.25, 4.7], [7.68, 5.56, 7.25], [0.02, 10.27, 6.5], [5.69, 3.64, 0.23], [1.49, 8.16, 8.02], [8.79, 8.33, 8.07], [8.75, 1.54, 5.31], [3.76, 6.47, 7.67], [8.82, 7.08, 5.38], [8.82, 7.59, 10.69], [5.01, 3.95, 7.92], [8.62, 9.63, 4.86]], "Sn": [[2.5, 6.11, 9.24], [2.48, 9.47, 9.6], [8.31, 6.47, 9.04], [5.65, 5.85, 7.3], [3.09, 1.09, 1.15], [1.28, 6.8, 3.78], [10.68, 4.45, 8.98], [10.59, 9.25, 8.26], [6.86, 0.95, 5.19], [3.77, 4.39, 3.2], [9.32, 8.06, 3.72], [7.4, 7.77, 1.19], [5.08, 2.55, 9.5], [9.47, 5.38, 6.18], [4.49, 2.65, 6.35], [7.82, 10.86, 9.95]]}}, "density": {"method": "The volume that VASP's r²SCAN+rVV10 gave after the learned potential's quench.", "known_error": "It was 4% from the measured density (root mean square) in 45 oxide glasses and dense films.", "g_per_cm3": 6.36}, "thermal_conductivity": {"method": "Calculated by the harmonic theory of Allen and Feldman, in r²SCAN+rVV10 without spin, by our plane-wave PAW DFT code. That relaxed the cell's atoms again at its volume, to 0.003 eV/Å, and found its force constants by perturbation theory, at 500 eV and Γ. They were interpolated to 4×4×4 wavevectors, with the long-ranged forces of the Born charges. A mode's diffusivity sums its couplings to the others by the heat flux, and we gave that sum's delta function a Gaussian's standard deviation of 1.1 meV, which is four spacings of the lower half of the modes. The modes have Bose–Einstein statistics, and the structure is frozen at every temperature. Anharmonicity, the long free paths of sound waves, any electrons' heat and a film's interfaces are left out.", "known_error": "It usually reads low, and it failed its check on films. For about 55 bulk oxide glasses at room temperature, it gave a median 0.8 of the measured value, and 0.65 to 1.1 for eight in ten. About a quarter of those were measured as diffusivities, which we multiplied by our own heat capacities. For 19 oxide and nitride films the median was 0.8 too, but that range was 0.5 to 1.6, and it predicted the changes between one laboratory's films no better than assuming none. In–Zn and In–Ga–Zn oxides read 0.45 to 0.75, and no oxide of Hf or Zr could be checked. Other temperatures are nearly unchecked, and the cold values can be much lower still, as Si₃N₄'s was at 100 K.", "at_300_k_w_per_m_k": 0.75, "along_x_y_and_z_at_300_k_w_per_m_k": [0.785, 0.721, 0.746], "by_temperature_w_per_m_k": {"100 K": 0.428, "150 K": 0.557, "200 K": 0.646, "250 K": 0.707, "300 K": 0.75, "400 K": 0.803, "500 K": 0.832, "600 K": 0.849}}, "dielectric_response": {"method": "Perturbation theory in r²SCAN+rVV10 by our DFT code, on a shifted 2×2×2 mesh, with the ions' part from the harmonic modes at Γ. One soft mode can dominate that part in a cell.", "known_error": "These weren't themselves checked against measurements. In 356 oxide cells both constants were a median 2% above those of a method in VASP, whose static constant erred by about 25% against measured oxides. That one was 1.6 to 1.8 times too high for five of nine films with much La or Zr, and only 0.4 to 0.6 of the four highest measured constants, those of Nb₂O₅, SrTa₂O₆, LaLuO₃ and a bismuth borate.", "electronic_dielectric_constant": 4.17, "static_dielectric_constant": 12.7, "mean_born_charges_e": {"Ga": 2.94, "In": 3.34, "O": -2.07, "Sn": 3.99}}, "run_times": ["r²SCAN+rVV10 relaxation, perturbation theory with a field and Allen–Feldman sums in our DFT code (98 atoms): 846 s on 16 vCPUs (AMD EPYC)."]}